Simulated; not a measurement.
{"formula": "MnSnO3", "space_group": "C2/c", "property": "effective masses", "method": {"name": "r²SCAN+U without spin–orbit coupling or phonons, as the bare bands' conductivity masses, averaged over each edge's carriers at 300 K", "program": "The DFT code and BoltzTraP2 26.3.1"}, "notes": ["A carrier's mass is the harmonic mean over directions.", "The distance to the next band is the least at one k-point, among the states within 0.1 eV of the edge.", "The moments are held in their order, which a real crystal may have lost at 300 K. Another order, even of nearly the same energy, can halve or double a heavy mass.", "These masses can depend strongly on the U, and with the same U two codes differed by a quarter in one of our tests. Real carriers in such a crystal may hop as small polarons, which are left out.", "Coordinates of k are in the reciprocal axes of the conventional cell.", "The remaining notes are on the crystal's structure and ground state.", "In our tests on oxides of divalent Mn or Ni, the gap in r²SCAN with a U was mostly too narrow, by up to 1.8 eV.", "r²SCAN+U can choose the wrong magnetic order, or give one to a crystal that really has none."], "caution": "Some of these results are doubtful; see the notes after them.", "values": {"electron_mass_mₑ": 0.34, "electron_masses_by_direction_mₑ": {"at 6° from a": 0.36, "across that direction": 0.33}, "electron_density_of_states_mass_mₑ": 0.33, "effective_density_of_conduction_states_at_300_K_per_cm3": 4.8e+18, "conduction_bottom_at": "Γ", "distance_to_the_next_conduction_band_of_its_spin_eV": 2.56, "hole_mass_mₑ": 4.1, "hole_masses_by_direction_mₑ": {"at 2° from a": 2.4, "along b": 3.8, "at 2° from the normal to the ab plane": 22}, "hole_density_of_states_mass_mₑ": 7.2, "effective_density_of_valence_states_at_300_K_per_cm3": 4.8e+20, "valence_top_at": "near k = (0.65, 0, 0.29)", "distance_to_the_next_valence_band_of_its_spin_eV": 0.06}, "structure": {"cell": {"a": 10.387, "b": 9.242, "c": 5.554, "beta": 96.57}, "sites": [["Mn", "4e", 0, 0.112, 0.25], ["Mn", "4e", 0, 0.7099, 0.25], ["Sn", "8f", 0.2493, 0.4209, 0.0459], ["O", "8f", 0.1263, 0.064, 0.6249], ["O", "8f", 0.1275, 0.2395, 0.0669], ["O", "8f", 0.1461, 0.4364, 0.7123]], "relaxed_in": "r²SCAN+U (U = 1.7 eV on Mn)", "starting_structure": "a calculated one from the Alexandria database"}, "ground_state": {"method": "r²SCAN+U", "program": "dft", "energy_above_hull_meV_per_atom": 77, "magnetic_order": "antiferromagnetic"}, "notes_on_the_results": {"notes": ["The remaining notes are on the crystal's structure and ground state.", "Another structure of this formula, a measured one (COD 1004021) in space group R-3, lies 75 meV per atom below the crystal."], "on_the_method": {"known_error": "We have no test on magnets or on bands as narrow as its holes', whose masses depend strongly on the functional and the U, and whose real carriers often hop as small polarons."}}, "run_times": {"this_property": ["r²SCAN+U single point with band energies, 7 runs (20 atoms, 147 k-points, spin-polarised): from 25 s (bands at 42 k-points) to 2.0 min (bands at 320 k-points) on 16 vCPUs, summing to 9.2 min.", "BoltzTraP2, band interpolation and Boltzmann transport (20 atoms, 8 bands, 482 irreducible k-points): 29 s on 4 vCPUs (AMD EPYC).", "Together these used 2.5 vCPU-hours."]}}